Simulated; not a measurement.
{"formula": "Ca6NiN5", "space_group": "P6_3/mcm", "property": "dielectric response", "method": {"name": "r²SCAN finite displacements for the vibrations and the Born charges, by forces and Berry phases, and HSE06 perturbation theory for the electronic permittivity, at 0 K, in its magnetic order and averaged over that order's domains", "program": "dft", "known_error": "In our tests of this method on magnetic insulators in which HSE06 gave a value, most of them with a U, the electronic permittivity was typically 5% from the measured one (12 crystals, whose mean errors reached 10%), and the static one typically 7% (15, many measured at room temperature, whose mean errors reached 21%)."}, "notes": ["Perturbation theory here doesn't take r²SCAN with spin, so the electronic permittivity is HSE06's, on the same structure.", "The indices and the reflectance, at normal incidence, hold well below the gap and above the vibrations, and the polarisability is by Clausius and Mossotti's relation. A single permittivity is a mean over directions, and the single index and the reflectance follow from the mean electronic permittivity. The principal indices are listed lowest first, and the birefringence is their spread.", "Tensors have x along a and y in the plane of a and b, and a Born tensor is that of the atom at its site's listed position, with a row for each direction of the field. An element's sites are numbered in the structure's order.", "The listed frequencies are harmonic, at Γ and transverse, with each degenerate set given once. Stability away from Γ wasn't calculated.", "The remaining notes are on the crystal's structure and ground state.", "r²SCAN can choose the wrong magnetic order, or give one to a crystal that really has none."], "caution": "Some of these results are doubtful; see the notes after them.", "structure": {"cell": {"a": 6.166, "c": 12.215}, "sites": [["Ca", "12k", 0.3944, 0, 0.1208], ["Ni", "2a", 0, 0, 0.25], ["N", "4d", "1/3", "2/3", 0], ["N", "6g", 0.7101, 0, 0.25]], "relaxed_in": "r²SCAN", "starting_structure": "a guess, made by putting other elements into another crystal's structure, and relaxing or resizing it with learned potentials"}, "values": {"static_permittivity": 13.9, "electronic_permittivity": 5.45, "ionic_permittivity": 8.48, "refractive_index": 2.34, "principal_refractive_indices": [2.186, 2.407, 2.407], "birefringence": 0.221, "reflectance_below_the_gap": 0.16, "electronic_polarisability_Å3_per_formula_unit": 28.7, "static_permittivity_tensor": [[14.4, 0, 0], [0, 14.4, 0], [0, 0, 13.1]], "electronic_permittivity_tensor": [[5.79, 0, 0], [0, 5.79, 0], [0, 0, 4.78]], "born_charges_e": [{"site": "Ca", "mean": 2.13, "tensor": [[2.33, 0, -0.13], [0, 1.9, 0], [-0.38, 0, 2.17]]}, {"site": "Ni", "mean": 0.71, "tensor": [[1.7, 0, 0], [0, 1.7, 0], [0, 0, -1.28]]}, {"site": "N1", "mean": -3.03, "tensor": [[-2.9, 0, 0], [0, -2.9, 0], [0, 0, -3.3]]}, {"site": "N2", "mean": -2.48, "tensor": [[-3.59, 0, 0], [0, -2.13, 0], [0, 0, -1.71]]}], "infrared_active_frequencies_cm-1": [128, 173, 214, 220, 251, 260, 294, 371, 479, 636], "permittivity_that_each_adds": [0.0, 0.67, 1.27, 0.44, 1.47, 1.94, 0.35, 1.42, 0.38, 0.55], "other_optical_frequencies_cm-1": [75, 96, 127, 146, 157, 169, 177, 188, 190, 196, 210, 212, 214, 224, 226, 241, 244, 254, 256, 264, 269, 296, 305, 309, 333, 336, 362, 370, 371, 372, 433, 441, 547, 638, 681, 685], "highest_polar_longitudinal_frequency_cm-1": 695}, "ground_state": {"method": "r²SCAN", "program": "dft", "energy_above_hull_meV_per_atom": 49, "magnetic_order": "antiferromagnetic"}, "notes_on_the_results": {"notes": ["Those differ slightly, which adds to the error of any difference between the runs, and can by itself fail a check.", "Of the 8.48 that the ions add to the mean permittivity, 1.94 comes from the vibration at 260 cm⁻¹ (kinetic energy 82% N and 15% Ca), 1.47 from that at 251 cm⁻¹ (68% Ca and 32% N) and 1.42 from that at 371 cm⁻¹ (86% N and 12% Ca). The lowest vibration that adds 0.1 or more is at 173 cm⁻¹ (44% Ca, 42% Ni and 13% N), and adds 0.67. The polar vibrations' mean frequency, weighted by what each adds and taken over inverse squares, is 257 cm⁻¹.", "The lowest optical vibration's kinetic energy is 88% Ca and 12% N, and the highest one's 100% N.", "Where the gap without exact exchange is narrow or closed, as it is here, HSE06's electronic permittivity can be far off.", "Whether it has a gap depends on its magnetic state, since it is a metal in at least one other that was tried.", "The structure's symmetry forbids piezoelectricity.", "A comparison in PBEsol, with a U of 6.2 eV on Ni, on the crystal relaxed again, gave no result. In PBEsol+U the least direct gap is only 0.29 eV, under our limit of 0.3 eV, below which the response to a field may not be converged. That relaxation, and any run in PBEsol with phonons or Berry phases, count in this record's times, but not in its values.", "The remaining notes are on the crystal's structure and ground state.", "In its magnetic order, a distortion strains the crystal by up to 0.7% and shifts atoms by up to 0.07 Å, which is averaged out in the structure that is given.", "Without a U, the gap in r²SCAN of a compound with moments on an open d shell can be several times too narrow."]}, "run_times": {"this_property": ["r²SCAN finite-difference Γ-point phonons with their ground state (48 atoms, 54 k-points, spin-polarised): 2.1 h on 16 vCPUs (Intel Xeon).", "r²SCAN single point with Berry-phase polarisation, 24 runs (48 atoms, 72 k-points, spin-polarised): 50 s to 16 min each on 16 vCPUs (Intel Xeon), summing to 3.5 h.", "HSE06 single point (48 atoms, 12 k-points, spin-polarised): 3.5 min on 16 vCPUs (Intel Xeon).", "HSE06 DFPT permittivity and Born charges with their ground state (48 atoms, 12 k-points, further k-points of its own for the field's response, spin-polarised): 39 min on 32 vCPUs (Intel Xeon).", "PBEsol+U single point, 4 runs (48 atoms, 12 k-points, spin-polarised): 44 to 95 s each on 4 vCPUs (Intel Xeon), summing to 4.2 min.", "PBEsol+U single point, 2 runs (48 atoms, spin-polarised): 48 s (64 k-points) and 57 s (54 k-points) on 16 vCPUs (Intel Xeon).", "PBEsol+U search for the lowest filling of the orbitals (48 atoms, 4 k-points, spin-polarised, light settings): 2.4 min on 4 vCPUs (Intel Xeon).", "PBEsol+U single point, 2 runs (48 atoms, 12 k-points, spin-polarised): 6.7 to 7.0 min each on 4 vCPUs (Intel Xeon).", "PBEsol+U relaxation (48 atoms, 24 k-points, spin-polarised, 7 steps): 59 s on 16 vCPUs (Intel Xeon).", "PBEsol+U single point with band energies, 2 runs (48 atoms, 54 k-points, spin-polarised): 69 s (bands at 28 k-points) and 80 s (bands at 53 k-points) on 16 vCPUs (Intel Xeon).", "Together these used 114 vCPU-hours."]}}